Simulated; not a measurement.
{"formula": "LiHgSCl", "space_group": "R3m", "property": "spin–orbit splittings at the band edges", "method": {"name": "r²SCAN with spin–orbit coupling", "program": "dft", "known_error": "In our tests on 11 semiconductors with no atom heavier than tellurium, r²SCAN's split-off energies were typically 5% under the measured ones (in Carrier and Wei, arXiv:cond-mat/0403409), while its gaps are usually too narrow, and its spin splittings have had only one test against measurement (Sakano et al., arXiv:1205.3005)."}, "notes": ["The bands, and so the gap, were made self-consistent with spin–orbit coupling, with no atom moved.", "Coordinates of k are in the reciprocal axes of the conventional cell.", "The remaining notes are on the crystal's structure and ground state.", "Without spin–orbit coupling, a narrow gap in r²SCAN+rVV10 of a compound of Sb, Te, Hg or Tl can be too wide as well as too narrow."], "caution": "Some of these results are doubtful; see the notes after them.", "structure": {"cell": {"a": 4.156, "c": 19.087}, "sites": [["Li", "3a", 0, 0, 0], ["Hg", "3a", 0, 0, 0.4907], ["S", "3a", 0, 0, 0.1288], ["Cl", "3a", 0, 0, 0.64]], "relaxed_in": "r²SCAN+rVV10", "starting_structure": "a calculated one from the Alexandria database"}, "values": {"r²SCAN_gap_without_the_coupling_eV": 0.84, "r²SCAN_gap_with_the_coupling_eV": 0.8, "valence_top_at": "near k = (0.01, 0.01, 0)", "conduction_bottom_at": "Γ", "valence_spin_splitting_meV": 21, "valence_spin_splitting_coefficient_α_eV_Å": 0.72, "conduction_spin_splitting_meV": 5, "conduction_spin_splitting_coefficient_α_eV_Å": 0.51}, "ground_state": {"method": "r²SCAN+rVV10", "program": "dft", "energy_above_hull_meV_per_atom": 110, "magnetic_order": "none"}, "notes_on_the_results": {"notes": ["r²SCAN's gap with the coupling, 0.80 eV, is well under HSE06's with spin–orbit coupling, 1.45, which can make the spin splittings many times too large.", "Without the coupling, neither edge is a threefold level that lies clear of the other bands, so no split-off energy is given.", "Spins at the valence edge: the band's two branches lie 21 meV apart. The edge lies 0.016 Å⁻¹ from Γ, where time reversal makes them meet, and 5.3 meV higher than the band there. Near Γ they part by 2αk, with a linear coefficient α of 0.72 eV Å across [0 0 1] and next to nothing along it. The two branches carry next to no spin.", "Spins at the conduction edge: the band's two branches lie 4.6 meV apart. The edge lies 0.005 Å⁻¹ from Γ, where time reversal makes them meet, and 1.4 meV lower than the band there. Near Γ they part by 2αk, with a linear coefficient α of 0.51 eV Å across [0 0 1] and next to nothing along it. The spins circle round the point at right angles to k, in Rashba's pattern. Their component along any one axis makes up at most 50% of their squared length, with each direction of k weighted by its splitting squared. Rashba's pattern makes up 100% of the spins' squared length, with the same weights."]}, "run_times": {"this_property": ["r²SCAN single point, 2 runs (4 atoms): 7 s (108 k-points) and 9 s (500 k-points) on 4 vCPUs (Intel Xeon).", "r²SCAN single point with band energies, 2 runs (4 atoms, 256 k-points): 11 s (bands at 13 k-points) and 16 s (bands at 150 k-points) on 4 vCPUs (Intel Xeon).", "r²SCAN+SOC single point with band energies (4 atoms, 196 k-points, with a search for the band edges over many further k-points): 6 s on 16 vCPUs (Intel Xeon).", "Together these used 4.5 vCPU-minutes."]}}